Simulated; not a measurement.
{"formula": "LaRuGa2", "space_group": "Pnma", "property": "relaxed structure and formation energy", "method": {"name": "r²SCAN", "program": "dft", "known_error": "On alloys and other crystals with few anions or none in our tests, it missed measured formation enthalpies by 0.05 eV per atom and volumes by 1.5% on average. Its competing phases and elements may have used any of our builds. Put on one zero, their energies agreed within 0.13 meV per atom in nine of ten, but about one magnetic run in fifty ended in another state."}, "notes": ["A learned potential took the relaxation's first steps, and DFT finished it. No distortion of lower symmetry was looked for, except any that an order of spins or orbitals brings, so the crystal may be unstable against one.", "The hull is built from a list of measured and predicted phases of these elements, in the same method. Most of those were relaxed by a learned potential and then loosely by DFT, which in a few left the potential's cell as it was.", "In our tests the cohesive energies of 22 transition metals missed by 0.4 eV per atom on average, and a compound carries its elements' errors in proportion.", "The states at the Fermi level are averaged over about 0.1 eV.", "The formation energy is relative to double hcp La, hcp Ru and α-Ga.", "Our list of phases has no other structure of this formula, so none was compared."], "values": {"formation_energy_eV_per_atom": -0.643, "energy_above_hull_meV_per_atom": 0, "cohesive_energy_eV_per_atom": 4.62, "band_gap_eV": 0.0, "states_at_fermi_level_per_eV_per_atom": 0.21, "unenhanced_sommerfeld_coefficient_mJ_per_K2_per_mol_of_atoms": 0.5, "density_g_per_cm3": 7.92, "volume_Å3_per_atom": 19.88, "magnetic_order": "none", "dimensions_of_bonding": 3, "is_polar": false, "nearest_neighbours_Å": {"Ru–Ga": 2.56, "La–Ru": 2.82}, "neighbours": {"La": "2 Ru at 2.82 and 3.15 Å, 10 Ga at 3.15 to 3.57 Å and 2 La at 3.67 Å", "Ru": "6 Ga (2 at 2.56, 2 at 2.58 and 2 at 2.63 Å) and 2 La at 2.82 and 3.15 Å", "Ga": "3 Ru (1 at 2.56, 1 at 2.58 and 1 at 2.63 Å), 2 Ga at 2.58 Å and 4 La at 3.15 to 3.44 Å"}, "shortest_distances_of_other_pairs_Å": {"Ru–Ru": 3.94}, "lowest_mixture_of_other_formulas": [{"formula": "LaRu2Ga3", "space_group": "Cmcm", "share_of_atoms": 0.5, "formation_energy_eV_per_atom": -0.54, "structure_is_from": "Alexandria"}, {"formula": "LaGa2", "space_group": "P6/mmm", "share_of_atoms": 0.25, "formation_energy_eV_per_atom": -0.819, "structure_is_from": "the Materials Project"}, {"formula": "LaRuGa", "space_group": "P4/nmm", "share_of_atoms": 0.25, "formation_energy_eV_per_atom": -0.601, "structure_is_by_analogy": true}], "energy_above_that_mixture_meV_per_atom": -18}, "structure": {"cell": {"a": 7.519, "b": 6.766, "c": 6.253}, "sites": [["La", "4c", 0.0409, 0.25, 0.1028], ["Ru", "4c", 0.3481, 0.25, 0.8439], ["Ga", "8d", 0.1467, 0.0594, 0.5862]], "relaxed_in": "r²SCAN", "before_relaxation": {"source": "a calculated one from the Open Quantum Materials Database", "space_group": "Pnma", "cell": {"a": 7.553, "b": 6.836, "c": 6.227}, "sites": [["La", "4c", 0.0403, 0.25, 0.1024], ["Ru", "4c", 0.3506, 0.25, 0.8434], ["Ga", "8d", 0.1494, 0.0582, 0.5858]]}}, "notes_on_the_results": {"notes": ["The relaxed crystal is itself among the listed phases, one from OQMD.", "No lower state came from starting with parallel spins.", "It has no gap, as the valence and conduction bands overlap, by at least 0.45 eV."]}, "run_times": {"relaxation_and_ground_state": ["The learned potential PET-MAD, first guess at the structure, which DFT may not use (16 atoms): 19 s on 4 vCPUs (AMD EPYC).", "r²SCAN single point, 2 runs (16 atoms): 19 s (120 k-points, light settings) and 26 s (36 k-points, spin-polarised) on 4 vCPUs (AMD EPYC).", "r²SCAN single point, 3 runs (16 atoms): from 10 s (120 k-points, spin-polarised, light settings) to 14 s (300 k-points) on 16 vCPUs (AMD EPYC), summing to 36 s.", "r²SCAN relaxation (16 atoms, 120 k-points, 7 steps): 18 s on 16 vCPUs (AMD EPYC).", "r²SCAN single point with band energies, 3 runs (16 atoms, 150 k-points): from 15 s (bands at 32 k-points) to 34 s (bands at 420 k-points) on 16 vCPUs (AMD EPYC), summing to 76 s.", "r²SCAN single point with band energies (16 atoms, 150 k-points, bands at 10 k-points): 30 s on 4 vCPUs (AMD EPYC).", "Together these used 41 vCPU-minutes."]}}